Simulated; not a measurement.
{"property": "how strain changes a hop's barrier", "host": "4H-SiC", "formula": "SiC", "defect": "an interstitial B", "symbol": "B_i", "method": "Plane-wave PAW DFT, in a supercell of 160 sites with one k-point away from Γ, Gaussian smearing of 0.01 eV and no symmetry, at 0 K and without vibrations, dispersion or spin–orbit coupling. The starts are the lowest form and the highest saddle of the lowest path for long-range travel that a search with elastic bands had found in r²SCAN, without strain and with an older build. r²SCAN relaxed the atoms to 0.005 eV/Å without strain, and to 0.01 at each strain of the series. The saddle, to twice those forces, came from a minimum-mode search that tested its curvature and order once but not its ends, and was mostly followed by relaxations across that mode and our own Newton steps along it. HSE06 and PBEsol each moved the atoms again, without strain. Each method has its own lattice and elastic constants, and its cutoff's middle is 450 eV in r²SCAN, 390 eV in HSE06 and 390 eV in PBEsol. Each relaxed cell was searched for lower electronic states. A strained one starts from the unstrained structure and magnetic order, so another form may come lower under strain. Dipoles come from the stress less the perfect supercell's, averaged over the defect's own symmetry. Charged formation energies have Kumagai and Oba's correction, with r²SCAN's static permittivity and its slope in the strain. Their dipoles take the band edge's own slope, in place of the program's estimated offset. A barrier is a plain difference of energies.", "known_error": "This kind missed its check against measurements. The main methods missed five measured migration volumes, all small, by 93% of their mean size on average. Only one was in a host with a gap, germanium, where r²SCAN has the right sign but over twice the size. No saddle's anisotropy was checked. A migration volume can depend on the supercell's size, mostly in oxides and Ge. In r²SCAN a larger supercell changed 13 of 77 migration volumes by over 10% and 0.5 Å³, with a median of 19% among those. Ten of them were among the 32 in oxides, and two among the five in Ge.", "definitions": "Strain and stress are positive in tension. The conventional cell's a lies along x and its b in the plane of x and y, and tensors are listed as xx, yy, zz, yz, xz and xy. The elastic dipole is minus the formation energy's slope in the strain, with the atoms' chemical potentials fixed. The relaxation volume is that energy's slope in the pressure, where 1 Å³ is 6.24 meV/GPa. It's the crystal's change of volume at a fixed number of sites. An atom's listed neighbours are only its nearest, and may leave out bonds that are over about a tenth longer. A charged defect's values depend on where its electrons go, and have the Fermi level tied to the valence band's top unless they name the conduction band. Where a strain splits either edge, dipoles and slopes take its mean. The barrier is the saddle's energy over the lowest form's, which needn't lie beside it, and leaves out the defect's formation. The migration dipole is the saddle's less the mean over the lowest form's orientations, and a positive migration volume means that pressure raises the barrier. Under biaxial strain the crystal is a film on the named plane with a free face, and under uniaxial stress a bar along the named direction with free sides, both by linear elasticity. Slopes are for the printed orientation under each equivalent plane or direction. The series takes at each sign the one that lowers the energy most, as if the defect could turn, and does so for the form and the saddle separately, so it gives the easiest copy of this hop, which needn't be enough for long-range travel. The barrier's slopes hold only while a strain splits the lowest form's orientations by less than kT.", "notes": ["Another saddle on the path lay within 0.15 eV of this one, and could become the highest under strain.", "This charge needn't be the stable one at a given Fermi level.", "Without strain, one such path runs only within one plane, or any equivalent one, and the search found none as low that spreads further."], "host_crystal": {"space_group": "P6_3mc", "a_b_c_Å": {"r²SCAN": [3.078, 3.078, 10.077], "HSE06": [3.073, 3.073, 10.056], "PBEsol": [3.078, 3.078, 10.075]}, "volume_per_atom_Å3": {"r²SCAN": 10.33, "HSE06": 10.28, "PBEsol": 10.33}, "bulk_modulus_GPa": {"r²SCAN": 227, "HSE06": 233, "PBEsol": 222}, "elastic_constants_in_r²SCAN_GPa": {"C11": 524, "C12": 108, "C13": 51, "C33": 573, "C44": 172, "C66": 208}, "band_gap_eV": {"r²SCAN": 2.61, "HSE06": 3.15, "PBEsol": 2.12}, "gap_under_pressure_meV_per_GPa": {"r²SCAN": 2.2, "HSE06": 2.4, "PBEsol": 1.1}}, "lowest_form": {"charge": 3, "net_spin_μB": 0, "structure_in_r²SCAN": {"point_group_within_0.1_Å": "3m", "in_words": "One B lies between the sites, with 4 C at 1.74 Å.", "nearest_atoms_Å": ["B 0.00 0.00 0.00", "C -1.42 0.82 0.58", "C 1.42 0.82 0.58", "C 0.00 -1.65 0.58", "C 0.00 0.00 -1.74"]}, "Bader_charges_and_volumes_in_r²SCAN": "B +1.75 e and 2.8 Å³; the perfect host's C -2.89 e and 16.4 Å³; the perfect host's Si +2.89 e and 4.2 Å³", "elastic_dipole_eV": {"r²SCAN": [7.3, 7.3, -6.5, 0.0, 0.0, 0.0], "HSE06": [6.5, 6.5, -7.0, 0.0, 0.0, 0.0], "PBEsol": [7.7, 7.7, -6.7, 0.0, 0.0, 0.0]}, "relaxation_volume_Å3": {"r²SCAN": 1.9, "HSE06": 1.3, "PBEsol": 2.1}, "relaxation_volume_with_the_Fermi_level_at_the_conduction_band_Å3": {"r²SCAN": 3.0, "HSE06": 2.5, "PBEsol": 2.6}}, "saddle": {"charge": 3, "net_spin_μB": 0, "structure_in_r²SCAN": {"point_group_within_0.1_Å": "m", "in_words": "One B lies between the sites, with 2 C at 1.50 Å and 1 Si at 1.95 Å. The host's other largest moves are Si by 0.37 Å.", "nearest_atoms_Å": ["B 0.00 0.00 0.00", "C 1.41 0.17 0.49", "C -1.41 0.16 0.49", "Si 0.00 1.37 1.39"]}, "Bader_charges_and_volumes_in_r²SCAN": "B +1.70 e and 3.3 Å³", "elastic_dipole_eV": {"r²SCAN": [6.4, 16.1, 2.2, 2.5, 0.0, 0.0], "HSE06": [5.8, 15.0, 1.7, 2.5, 0.0, 0.0], "PBEsol": [6.9, 14.8, 1.0, 2.2, 0.0, 0.0]}, "relaxation_volume_Å3": {"r²SCAN": 5.8, "HSE06": 5.1, "PBEsol": 5.5}, "relaxation_volume_with_the_Fermi_level_at_the_conduction_band_Å3": {"r²SCAN": 6.9, "HSE06": 6.3, "PBEsol": 6.0}}, "hop": {"largest_moves_between_its_ends": "B by (0.0, -1.1, 0.8) Å", "barrier_eV": {"r²SCAN": 1.38, "HSE06": 1.52, "PBEsol": 1.38}, "migration_dipole_eV": {"r²SCAN": [-1.0, 8.7, 8.7, 2.5, 0.0, 0.0], "HSE06": [-0.7, 8.5, 8.7, 2.5, 0.0, 0.0], "PBEsol": [-0.8, 7.1, 7.7, 2.2, 0.0, 0.0]}, "migration_volume_Å3": {"r²SCAN": 3.9, "HSE06": 3.8, "PBEsol": 3.4}, "slopes_of_the_barrier": {"meV_per_%_of_biaxial_strain": {"(0 0 1)": {"r²SCAN": -62, "HSE06": -60, "PBEsol": -47}}, "meV_per_%_of_strain_under_uniaxial_stress": {"[1 0 0]": {"r²SCAN": 33, "HSE06": 32, "PBEsol": 30}, "[1 1 0], [0 1 0]": {"r²SCAN": -54, "HSE06": -51, "PBEsol": -43}}}, "classical_rates_with_an_assumed_prefactor_of_1e13_per_s": {"at_400_°C": {"log10_of_hops_per_s": {"r²SCAN": 2.7, "HSE06": 1.6, "PBEsol": 2.6}, "factor_at_1_GPa_of_pressure": {"r²SCAN": 0.66, "HSE06": 0.67, "PBEsol": 0.69}, "range_of_the_methods_in_decades": 1.1}, "at_1000_°C": {"log10_of_hops_per_s": {"r²SCAN": 7.5, "HSE06": 7.0, "PBEsol": 7.5}, "factor_at_1_GPa_of_pressure": {"r²SCAN": 0.8, "HSE06": 0.81, "PBEsol": 0.82}, "range_of_the_methods_in_decades": 0.6}}}, "agreement_of_the_methods": "Each of the defect's volumes and slopes has 3 methods. Of the 8 that aren't close to zero, they agree on every sign, and their range is a median 15% of the largest size.", "series_in_r²SCAN": {"hydrostatic_pressure": {"volume_change_%": [-1.5, 0.0, 1.5], "pressure_GPa": [3.51, 0.0, -3.3], "lowest_form": {"mean_distance_from_B_to_its_4_nearest_C_Å": [1.736, 1.743, 1.749]}, "saddle": {"mean_distance_from_B_to_its_2_nearest_C_Å": [1.501, 1.501, 1.501]}, "barrier_eV": [1.462, 1.38, 1.298]}, "biaxial_strain_on_(0 0 1)": {"strain_%": [-2.0, -1.0, 0.0, 1.0, 2.0], "stress_GPa": [-13.58, -6.51, 0.0, 5.98, 11.45], "volume_change_per_unit_strain": 1.82, "lowest_form": {"mean_distance_from_B_to_its_4_nearest_C_Å": [1.727, 1.735, 1.743, 1.75, 1.757]}, "saddle": {"mean_distance_from_B_to_its_2_nearest_C_Å": [1.499, 1.501, 1.501, 1.502, 1.501]}, "barrier_eV": [1.5, 1.441, 1.38, 1.317, 1.249]}, "uniaxial_stress_along_[1 0 0]_unless_another_is_named": {"strain_%": [-1.0, 0.0, 1.0], "stress_GPa": [-5.12, 0.0, 4.86], "volume_change_per_unit_strain": 0.73, "lowest_form": {"mean_distance_from_B_to_its_4_nearest_C_Å": [1.74, 1.743, 1.745]}, "saddle": {"direction": ["[1 0 0]", null, "[1 1 0]"], "mean_distance_from_B_to_its_2_nearest_C_Å": [1.496, 1.501, 1.499]}, "barrier_eV": [1.347, 1.38, 1.322]}}, "run_times": ["r²SCAN relaxation and search for lower states of the perfect supercell, in the DFT code (160 atoms): 68 s on 8 vCPUs (AMD EPYC).", "r²SCAN relaxation and search for lower states, in the DFT code (161 atoms): 78 s on 8 vCPUs (AMD EPYC).", "r²SCAN relaxations and searches for lower states under strain of the perfect supercell, in the DFT code, 4 runs (160 atoms): 89 to 167 s each on 8 vCPUs (AMD EPYC).", "r²SCAN relaxations and searches for lower states under strain, in the DFT code (161 atoms): 415 s on 8 vCPUs (AMD EPYC).", "r²SCAN saddle search and search for lower states, in the DFT code (161 atoms): 327 s on 8 vCPUs (AMD EPYC).", "r²SCAN saddle searches and searches for lower states under strain, in the DFT code (161 atoms): 399 s on 8 vCPUs (AMD EPYC).", "HSE06 relaxation and search for lower states of the perfect supercell, in the DFT code (160 atoms): 23 s on one H100.", "HSE06 relaxation and search for lower states, in the DFT code (161 atoms): 20 s on one H200.", "HSE06 saddle search and search for lower states, in the DFT code (161 atoms): 30 s on one H200.", "PBEsol relaxation and search for lower states of the perfect supercell, in the DFT code (160 atoms): 33 s on 8 vCPUs (AMD EPYC).", "PBEsol relaxation and search for lower states, in the DFT code (161 atoms): 39 s on 8 vCPUs (AMD EPYC).", "PBEsol saddle search and search for lower states, in the DFT code (161 atoms): 30 s on 8 vCPUs (AMD EPYC)."]}